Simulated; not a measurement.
{"material": "amorphous SiO₂/largely crystalline HfO₂ with an oxide layer of 50% Ga and 50% In, at 10.9×10¹⁴ cations/cm²", "family": "thinner and thicker dipole layers between amorphous silica and largely crystalline hafnia", "design": {"dopant": "In", "codopant": "Ga", "share": 50, "cations": 12}, "added_cations_1e14_per_cm2": {"Ga": 5.44, "In": 5.44}, "method": "Learned potentials made this structure. NEP89 quenched the two films, and PET-MAD relaxed them, and then, with every mass set to 25 u, melted the middle of the stack at 5000 K, held it at 3200 K for 4.5 ps, cooled it to 1400 K in 9 ps and then to 100 K, and relaxed it. r²SCAN at 500 eV (PAW, Γ point, dipole correction) then relaxed it for up to 12 steps, towards 0.12 eV/Å. Atoms tagged 0 stayed where the potentials put them, and those tagged 2 moved as one body. The undoped stacks' and crystalline oxides' values were calculated beforehand in the DFT code, with the same PAW files. A threshold shift is the vacuum step of a blank, which is the same stack with a layer of HfO₂, less this stack's. The blank's layer has as many cations as this one. What HSE06 adds to the blank is taken from a blank with eight. No cell was tested for whether bonds still join the silica to the hafnia.", "check_against_measurements": "At this dose the method failed its check. With La, Al and Y, mean shifts from the blank were 0.37 V off, where predicting no shift gives 0.29, though the three came out in the measured order. From the stack with no layer, which wasn't the check's zero, they were 0.20 V off. The measured values were interpolated or scaled from other doses, and the other elements and quantities are unchecked at this one. No measured shift was compared for Ga. No measured shift was compared for In.", "limits": "There is no silicon channel, gate metal or fixed charge, and the layer was put at the interface by hand. The potentials have no explicit long-range electrostatics. PET-MAD's energies favour large dipoles more than r²SCAN's do, so it probably exaggerates differences between layers. The slab's free faces can set its gap. The melt's height is fixed by an assumed volume for each oxide, which the added thickness mostly repeats.", "note": "This is one small glass. Its step scatters from glass to glass by 0.6 to 1.2 V, depending on the layer, so only the mean of many is a prediction. A state's shares are as the DFT code divides it among the atoms, and another division would give other shares.", "zero_of_the_shifts": "The blank only adds HfO₂ to HfO₂, which should shift nothing, yet its vacuum step lies 0.41 ± 0.05 V from that of the stack with no layer, for an unknown cause. So the zero of these shifts is unsure by about that much, and those from the blank were mostly more negative than the measured ones. This layer's mean shift is negative from the blank and positive from the stack with no layer, so the calculation doesn't show which way it moves a threshold.", "threshold_shift_of_all_cells_V": {"mean": -0.045, "standard_error": 0.074, "cells": 126, "mean_from_the_stack_with_no_layer": 0.359}, "r2SCAN": {"vacuum_step_hafnia_less_silica_eV": -1.813, "slab_gap_eV": 2.681, "highest_filled_state_shares": {"O": 0.95, "Si": 0.03, "Hf": 0.0, "In": 0.03, "Ga": 0.0}, "lowest_empty_state_shares": {"O": 0.49, "Si": 0.04, "Hf": 0.01, "In": 0.39, "Ga": 0.07}, "threshold_shift_V": 0.756, "largest_force_left_eV_per_angstrom": 0.055, "dopants": {"Ga": {"effective_coordination_number": 4.03, "oxygen_bond_angstrom": 1.874, "share_of_its_oxygens_on_Si": 0.39, "share_of_its_oxygens_on_Hf": 0.48}, "In": {"effective_coordination_number": 4.23, "oxygen_bond_angstrom": 2.095, "share_of_its_oxygens_on_Si": 0.82, "share_of_its_oxygens_on_Hf": 0.09}}, "Si_O_Si_bridges": 35, "oxygens_on_one_Si": 26, "O_O_bonds": 0}, "structure_from_the_learned_potentials": {"cell_angstrom": [10.5, 10.5, 30.0], "elements": "O Si O O Si O O O Si O O O Si Si O O Si O O Si Si Si O O O O O O O Si Si O O Si O Si Si O Si O O O O O O O Si O O Si O Si O Si O Si O O O Si O O O Si O O Si Si O O O O O O Hf O O Hf O Hf O Hf O O Hf O O O O O O Hf O O Hf Hf O O Hf O Hf O O O O O O Hf Hf Hf O Hf O Hf Hf O Hf O O O O Hf O O O Hf Hf O O Hf O O O Hf O O Hf O O O Hf O O O In Ga In In O O O O Ga Ga O Ga O O O In O O O In In Ga O O Ga O O O O O", "tags": "111010011110011110000000011011011100110100001000111110100110100100001011222122221211212122112121111122112111112221121122112212211222121112221221111111111111111111111111111111", "positions_angstrom": [[0.599, 9.966, 16.363], [2.517, 5.878, 13.702], [5.989, 6.2, 9.148], [5.727, 4.44, 7.371], [2.829, 7.761, 11.199], [9.86, 3.636, 5.971], [4.069, 10.345, 7.71], [9.441, 9.451, 10.494], [9.308, 2.389, 14.751], [6.895, 3.89, 9.746], [7.549, 7.761, 10.517], [3.89, 1.062, 5.367], [5.192, 7.603, 6.155], [5.637, 1.596, 10.995], [9.922, 2.66, 16.19], [3.343, 5.619, 8.996], [1.74, 5.833, 9.244], [2.062, 2.992, 5.72], [9.553, 6.292, 6.129], [6.739, 4.906, 8.528], [4.602, 10.347, 6.164], [10.162, 10.208, 6.597], [0.714, 2.523, 7.907], [4.682, 3.587, 5.283], [3.867, 2.398, 7.626], [7.647, 8.699, 13.858], [1.844, 1.353, 15.078], [0.279, 1.008, 5.8], [8.903, 2.267, 9.256], [8.481, 8.623, 9.493], [3.622, 2.554, 6.006], [1.619, 7.115, 10.293], [2.333, 1.741, 12.573], [7.043, 8.89, 15.385], [6.201, 0.14, 6.332], [4.479, 6.776, 8.999], [1.706, 0.686, 16.567], [0.585, 1.494, 10.354], [4.22, 1.172, 8.652], [3.107, 1.163, 9.792], [7.399, 4.626, 5.395], [4.439, 8.884, 5.457], [8.222, 4.952, 7.842], [5.248, 6.187, 5.361], [5.65, 1.349, 9.38], [1.017, 6.368, 7.837], [5.783, 4.693, 5.778], [9.318, 7.638, 8.465], [9.91, 5.408, 15.807], [10.196, 6.16, 14.4], [5.574, 8.228, 18.727], [1.14, 1.46, 13.613], [0.44, 0.028, 13.19], [8.778, 4.847, 6.296], [5.246, 0.278, 11.819], [7.301, 9.563, 6.835], [8.658, 9.953, 6.056], [3.377, 4.54, 13.486], [1.702, 10.196, 19.299], [10.303, 7.266, 7.221], [4.632, 2.908, 11.372], [10.142, 0.188, 8.151], [4.367, 7.405, 7.526], [8.058, 2.995, 10.424], [7.586, 9.566, 8.437], [0.325, 8.695, 6.567], [10.347, 1.604, 8.919], [0.586, 2.57, 6.292], [1.315, 4.451, 9.966], [6.732, 8.081, 6.432], [8.857, 6.095, 13.428], [4.191, 7.724, 10.285], [8.739, 9.452, 22.702], [5.24, 6.729, 22.902], [1.74, 8.204, 24.287], [8.686, 7.951, 18.936], [3.482, 1.808, 24.711], [10.486, 0.367, 23.181], [5.233, 4.2, 22.705], [10.486, 5.616, 23.188], [10.467, 2.566, 13.625], [5.242, 8.203, 24.292], [5.137, 5.75, 19.122], [3.858, 8.113, 20.63], [6.988, 0.365, 23.189], [3.385, 4.972, 21.041], [6.986, 1.805, 24.716], [1.953, 6.992, 19.622], [10.49, 9.499, 24.655], [1.738, 6.729, 22.9], [0.157, 7.714, 14.739], [10.451, 6.696, 19.348], [1.736, 1.48, 22.895], [10.49, 8.168, 20.739], [8.734, 2.952, 24.292], [1.952, 8.862, 20.706], [3.62, 0.138, 20.98], [5.283, 0.37, 18.932], [8.676, 3.934, 20.511], [2.656, 6.507, 15.191], [1.734, 2.951, 24.289], [6.993, 9.499, 24.665], [3.17, 7.911, 17.346], [1.38, 1.699, 17.78], [3.489, 7.059, 24.711], [0.782, 4.756, 18.636], [4.513, 2.822, 19.253], [5.205, 4.261, 20.507], [4.422, 9.136, 16.317], [1.538, 4.184, 20.588], [10.486, 1.804, 24.712], [3.488, 5.616, 23.186], [8.739, 6.73, 22.901], [3.288, 1.083, 19.117], [0.174, 1.42, 19.549], [8.736, 1.482, 22.899], [9.778, 4.171, 17.439], [9.343, 10.438, 18.821], [3.492, 9.501, 24.663], [10.491, 7.057, 24.716], [3.601, 9.532, 14.641], [8.758, 9.405, 20.586], [5.245, 9.45, 22.706], [5.238, 1.478, 22.902], [6.908, 2.943, 20.238], [8.741, 8.203, 24.289], [6.987, 5.615, 23.19], [10.371, 5.436, 21.031], [10.325, 0.217, 21.136], [3.487, 0.366, 23.185], [6.977, 4.247, 24.666], [1.744, 9.45, 22.702], [6.854, 2.531, 17.214], [5.234, 2.953, 24.291], [7.107, 0.124, 21.028], [10.37, 2.916, 20.989], [5.436, 9.485, 20.494], [8.728, 4.202, 22.708], [6.991, 7.055, 24.717], [1.734, 4.2, 22.706], [6.965, 6.843, 19.386], [10.479, 4.247, 24.662], [3.483, 4.25, 24.663], [7.03, 8.101, 20.879], [6.608, 1.804, 15.37], [6.219, 1.984, 18.783], [3.982, 0.545, 13.329], [2.364, 2.839, 10.648], [8.595, 0.925, 14.724], [2.477, 9.278, 11.584], [8.92, 3.898, 11.445], [8.446, 8.996, 16.22], [9.692, 9.132, 17.585], [4.954, 3.872, 12.956], [7.179, 1.991, 11.375], [8.078, 4.434, 12.929], [6.146, 10.263, 15.643], [6.377, 5.186, 12.767], [2.06, 2.347, 20.101], [7.301, 7.216, 12.396], [9.255, 2.781, 18.838], [3.249, 0.276, 17.065], [7.003, 5.397, 20.972], [9.691, 9.583, 14.542], [0.735, 10.064, 11.06], [1.612, 7.532, 16.248], [8.04, 3.371, 14.421], [8.642, 5.36, 18.854], [3.819, 7.138, 18.994], [0.288, 7.595, 17.513], [0.917, 5.521, 13.536], [3.034, 6.922, 12.562], [5.152, 2.305, 14.029], [5.946, 7.819, 15.83]]}, "structure_after_r2SCAN": {"cell_angstrom": [10.5, 10.5, 30.0], "elements": "O Si O O Si O O O Si O O O Si Si O O Si O O Si Si Si O O O O O O O Si Si O O Si O Si Si O Si O O O O O O O Si O O Si O Si O Si O Si O O O Si O O O Si O O Si Si O O O O O O Hf O O Hf O Hf O Hf O O Hf O O O O O O Hf O O Hf Hf O O Hf O Hf O O O O O O Hf Hf Hf O Hf O Hf Hf O Hf O O O O Hf O O O Hf Hf O O Hf O O O Hf O O Hf O O O Hf O O O In Ga In In O O O O Ga Ga O Ga O O O In O O O In In Ga O O Ga O O O O O", "tags": "111010011110011110000000011011011100110100001000111110100110100100001011222122221211212122112121111122112111112221121122112212211222121112221221111111111111111111111111111111", "positions_angstrom": [[0.363, 10.224, 16.109], [2.344, 5.868, 13.554], [5.98, 6.183, 9.162], [5.727, 4.44, 7.371], [2.851, 7.804, 11.186], [9.86, 3.636, 5.971], [4.069, 10.345, 7.71], [9.451, 9.406, 10.515], [9.21, 2.533, 14.496], [6.852, 3.843, 9.701], [7.483, 7.802, 10.445], [3.89, 1.062, 5.367], [5.192, 7.603, 6.155], [5.647, 1.606, 10.985], [9.768, 2.848, 15.95], [3.332, 5.637, 9.015], [1.727, 5.87, 9.246], [2.062, 2.992, 5.72], [9.553, 6.292, 6.129], [6.739, 4.906, 8.528], [4.602, 10.347, 6.164], [10.162, 10.208, 6.597], [0.714, 2.523, 7.907], [4.682, 3.587, 5.283], [3.867, 2.398, 7.626], [7.373, 8.844, 13.646], [1.767, 1.508, 14.882], [0.279, 1.008, 5.8], [8.893, 2.256, 9.217], [8.476, 8.628, 9.479], [3.622, 2.554, 6.006], [1.641, 7.187, 10.262], [2.313, 1.801, 12.432], [6.869, 9.023, 15.205], [6.201, 0.14, 6.332], [4.479, 6.776, 8.999], [1.512, 0.869, 16.352], [0.575, 1.508, 10.344], [4.22, 1.172, 8.652], [3.074, 1.15, 9.759], [7.399, 4.626, 5.395], [4.439, 8.884, 5.457], [8.222, 4.952, 7.842], [5.248, 6.187, 5.361], [5.646, 1.316, 9.378], [1.017, 6.368, 7.837], [5.783, 4.693, 5.778], [9.318, 7.638, 8.465], [9.724, 5.621, 15.52], [10.046, 6.334, 14.102], [5.273, 8.577, 18.38], [1.07, 1.572, 13.417], [0.396, 0.128, 13.015], [8.778, 4.847, 6.296], [5.258, 0.312, 11.843], [7.301, 9.563, 6.835], [8.658, 9.953, 6.056], [3.16, 4.518, 13.253], [1.386, 10.467, 19.063], [10.303, 7.266, 7.221], [4.634, 2.931, 11.267], [10.142, 0.188, 8.151], [4.367, 7.405, 7.526], [8.046, 2.99, 10.374], [7.586, 9.566, 8.437], [0.325, 8.695, 6.567], [10.347, 1.604, 8.919], [0.586, 2.57, 6.292], [1.29, 4.498, 9.969], [6.732, 8.081, 6.432], [8.69, 6.28, 13.168], [4.23, 7.72, 10.304], [8.41, 9.774, 22.378], [4.911, 7.051, 22.577], [1.412, 8.525, 23.963], [8.388, 8.239, 18.605], [3.153, 2.129, 24.386], [10.158, 0.688, 22.856], [4.904, 4.521, 22.38], [10.158, 5.937, 22.863], [10.398, 2.674, 13.405], [4.913, 8.524, 23.967], [4.831, 6.048, 18.803], [3.54, 8.401, 20.286], [6.659, 0.687, 22.864], [3.09, 5.284, 20.72], [6.657, 2.126, 24.392], [1.608, 7.178, 19.403], [10.161, 9.82, 24.33], [1.409, 7.05, 22.575], [0.057, 7.877, 14.432], [10.093, 6.966, 19.017], [1.408, 1.801, 22.571], [10.158, 8.456, 20.414], [8.405, 3.273, 23.968], [1.616, 9.107, 20.421], [3.339, 0.448, 20.672], [5.013, 0.666, 18.599], [8.377, 4.235, 20.208], [2.381, 6.378, 15.09], [1.405, 3.273, 23.964], [6.664, 9.82, 24.34], [2.928, 8.035, 17.093], [1.18, 1.938, 17.523], [3.16, 7.381, 24.386], [0.441, 5.018, 18.316], [4.243, 3.119, 18.952], [4.912, 4.565, 20.203], [4.34, 9.323, 16.373], [1.227, 4.515, 20.263], [10.157, 2.126, 24.388], [3.159, 5.938, 22.862], [8.41, 7.051, 22.576], [2.998, 1.402, 18.85], [-0.109, 1.721, 19.258], [8.408, 1.804, 22.574], [9.456, 4.399, 17.125], [9.082, 10.717, 18.494], [3.163, 9.823, 24.338], [10.162, 7.378, 24.391], [3.525, 9.592, 14.633], [8.445, 9.707, 20.25], [4.916, 9.771, 22.382], [4.909, 1.8, 22.578], [6.608, 3.245, 19.971], [8.412, 8.524, 23.964], [6.658, 5.936, 22.865], [10.026, 5.736, 20.712], [9.965, 0.538, 20.823], [3.158, 0.687, 22.861], [6.648, 4.569, 24.341], [1.415, 9.772, 22.377], [6.665, 2.824, 16.96], [4.905, 3.275, 23.966], [6.788, 0.426, 20.699], [10.085, 3.231, 20.691], [5.125, 9.79, 20.174], [8.399, 4.523, 22.383], [6.663, 7.377, 24.392], [1.405, 4.522, 22.381], [6.652, 7.15, 19.021], [10.151, 4.569, 24.337], [3.154, 4.572, 24.338], [6.707, 8.4, 20.519], [6.535, 1.931, 15.17], [5.957, 2.283, 18.502], [3.868, 0.536, 13.253], [2.373, 2.876, 10.551], [8.486, 1.074, 14.472], [2.531, 9.334, 11.56], [8.877, 3.976, 11.334], [8.335, 9.12, 15.915], [9.529, 9.417, 17.285], [4.81, 3.913, 12.851], [7.197, 1.99, 11.353], [7.944, 4.598, 12.723], [6.04, 10.415, 15.541], [6.2, 5.269, 12.624], [1.77, 2.682, 19.801], [6.983, 7.32, 12.277], [8.95, 3.048, 18.562], [3.008, 0.427, 16.919], [6.686, 5.715, 20.637], [9.501, 9.707, 14.217], [0.775, 10.05, 10.948], [1.43, 7.616, 15.982], [7.94, 3.519, 14.199], [8.316, 5.645, 18.517], [3.422, 7.296, 18.767], [0.086, 7.84, 17.232], [0.743, 5.645, 13.244], [3.012, 6.973, 12.555], [4.996, 2.389, 13.932], [5.824, 7.954, 15.755]]}, "run_times": ["melt and quench of 2 cells with the learned potential PET-MAD, 64 runs (174 atoms): 2,272 to 5,808 s each on 4 vCPUs (AMD EPYC, Intel Xeon).", "r²SCAN relaxation, 127 runs (174 atoms): 98 to 1,355 s each on 16 vCPUs (AMD EPYC, Intel Xeon).", "HSE06 single point, 4 runs (174 atoms): 565 to 763 s each on 16 vCPUs (AMD EPYC)."]}